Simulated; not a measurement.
{"formula": "Mg3HgO4", "space_group": "Cmmm", "property": "spin–orbit splittings at the band edges", "method": {"name": "r²SCAN with spin–orbit coupling", "program": "dft", "known_error": "In our tests on 11 semiconductors with no atom heavier than tellurium, r²SCAN's split-off energies were typically 5% under the measured ones (in Carrier and Wei, arXiv:cond-mat/0403409), while its gaps are usually too narrow, and its spin splittings have had only one test against measurement (Sakano et al., arXiv:1205.3005)."}, "notes": ["The bands, and so the gap, were made self-consistent with spin–orbit coupling, with no atom moved.", "The crystal has an inversion, which with time reversal keeps every level twofold, so no band's spins are split.", "Coordinates of k are in the reciprocal axes of the conventional cell.", "The remaining notes are on the crystal's structure and ground state.", "The gap in r²SCAN is typically 20 to 30% too narrow, by our tests."], "values": {"r²SCAN_gap_without_the_coupling_eV": 1.26, "r²SCAN_gap_with_the_coupling_eV": 1.21, "valence_top_at": "zone-boundary point k = (0, 1, 0.5)", "conduction_bottom_at": "Γ", "valence_spin_splitting_meV": 0, "valence_spin_splitting_coefficient_α_eV_Å": 0, "conduction_spin_splitting_meV": 0, "conduction_spin_splitting_coefficient_α_eV_Å": 0}, "structure": {"cell": {"a": 6.297, "b": 8.805, "c": 3.1}, "sites": [["Mg", "2a", 0, 0, 0], ["Mg", "4f", 0.25, 0.25, 0.5], ["Hg", "2b", 0.5, 0, 0], ["O", "4h", 0.2184, 0, 0.5], ["O", "4i", 0, 0.2371, 0]], "relaxed_in": "r²SCAN", "starting_structure": "a guess, made by putting other elements into a known structure and scaling its cell"}, "ground_state": {"method": "r²SCAN", "program": "dft", "energy_above_hull_meV_per_atom": 171, "magnetic_order": "none"}, "notes_on_the_results": {"notes": ["Without the coupling, neither edge is a threefold level that lies clear of the other bands, so no split-off energy is given."]}, "run_times": {"this_property": ["r²SCAN+SOC single point with band energies (8 atoms, 120 k-points, with a search for the band edges over many further k-points): 4 s on 16 vCPUs (AMD EPYC)."]}}